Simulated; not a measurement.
{"formula": "CoRh2TeO8", "space_group": "Cmmm", "property": "electric field gradients and quadrupole couplings", "method": {"name": "r²SCAN+U (U = 2.3 eV on Co)", "program": "dft", "known_error": "In our tests on 74 crystals, none a known magnet or with a U, 83 quadrupole couplings lay typically 10% from the measured ones, but small ones can be far off, and in four salts with nearly degenerate d orbitals Fe's Mössbauer splittings were mostly 1.6 to 3 times too large."}, "notes": ["The gradients are for atoms at rest. Vzz is the tensor's principal value of largest size. A coupling is the size of eQVzz/h, for the isotope's tabulated quadrupole moment Q (Stone, IAEA, INDC(NDS)-0833, 2021). A site's number counts its element's sites in the structure's order.", "Spin–orbit coupling is left out, which can move the gradients at and beside Te. In our tests it moved some heavy elements' by next to nothing, and Bi's in Bi₂Se₃ by over half.", "The gradients are those of the magnetic state, whose order, uneven filling of the orbitals or slight distortion can give a site a gradient or an asymmetry that the structure's symmetry forbids. Where it makes a site's atoms differ, the largest is given. An NQR line leaves out the hyperfine field of that order, which would split it.", "The remaining notes are on the crystal's structure and ground state.", "The magnetic orders were compared without spin–orbit coupling, which is strong on Rh, and can change which is lowest.", "r²SCAN+U can choose the wrong magnetic order, or give one to a crystal that really has none."], "caution": "Some of these results are doubtful; see the notes after them.", "structure": {"cell": {"a": 6.431, "b": 6.476, "c": 6.164}, "sites": [["Co", "2a", 0, 0, 0], ["Rh", "4l", 0, 0.5, 0.245], ["Te", "2d", 0, 0, 0.5], ["O", "4g", 0.3084, 0, 0], ["O", "4h", 0.3029, 0, 0.5], ["O", "8n", 0, 0.1911, 0.2572]], "relaxed_in": "r²SCAN+U (U = 2.3 eV on Co)", "starting_structure": "a calculated one from the Alexandria database"}, "values": {"sites": {"Co": {"Vzz_1e21_V_per_m2": 14.7, "asymmetry": 0.76, "Vzz_axis": "along a (towards a neighbouring O)", "isotope": "59Co", "quadrupole_coupling_size_MHz": 149, "highest_NQR_line_MHz": 29.9}, "Rh": {"Vzz_1e21_V_per_m2": 5.6, "asymmetry": 0.54}, "Te": {"Vzz_1e21_V_per_m2": 2.35, "asymmetry": 0.56}, "O1": {"Vzz_1e21_V_per_m2": -4.29, "asymmetry": 0.79, "isotope": "17O", "quadrupole_coupling_size_MHz": 2.66, "highest_NQR_line_MHz": 0.727}, "O2": {"Vzz_1e21_V_per_m2": -13.1, "asymmetry": 0.69, "isotope": "17O", "quadrupole_coupling_size_MHz": 8.09, "highest_NQR_line_MHz": 2.25}, "O3": {"Vzz_1e21_V_per_m2": 12.6, "asymmetry": 0.97, "isotope": "17O", "quadrupole_coupling_size_MHz": 7.82, "highest_NQR_line_MHz": 2.08}}}, "ground_state": {"method": "r²SCAN+U", "program": "dft", "energy_above_hull_meV_per_atom": 55, "magnetic_order": "antiferromagnetic"}, "notes_on_the_results": {"notes": ["By Löwdin's projections, Co's d orbitals hold 7.06 electrons, and dxy + dx²−y² − (dxz + dyz)/2 − dz² is +0.55, with z along the axis of Vzz. These counts move charge from anions to cations, so they compare only between sites with like neighbours, and to about 0.03 electron. A positive imbalance makes Vzz more positive, but uneven p orbitals, which aren't counted, often outweigh it.", "At Rh, Te, O1, O2 and O3, a coarser mesh of k-points may change the gradient by up to a quarter, or by 0.04 × 10²¹ V/m² where it is small.", "Where the asymmetry is near 1, Vzz's sign and axis say little.", "The remaining notes are on the crystal's structure and ground state.", "The electrons with a U may settle in several states, and this is the lowest that a search found in this cell.", "The crystal comes out as a metal with its U, which suits insulators: a U favours moments, and an order of charges or orbitals that would open a gap can be missed."]}, "run_times": {"this_property": ["r²SCAN+U single point with electric field gradients, 2 runs (24 atoms, spin-polarised): 36 s (384 k-points) and 79 s (726 k-points) on 16 vCPUs (AMD EPYC).", "r²SCAN+U single point (24 atoms, 384 k-points, spin-polarised): 57 s on 16 vCPUs (AMD EPYC).", "Together these used 46 vCPU-minutes."]}}